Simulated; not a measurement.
{"formula": "Cs6AuBr3F2", "space_group": "C2/m", "property": "orbital make-up of the electronic states", "method": {"name": "r²SCAN+rVV10, with Löwdin's projections of the states", "program": "our DFT code", "known_error": "In our tests on 61 crystals, our DFT code and VASP agreed within 0.05 eV on a centre and 1 point on a share nine times in ten, but another choice of orbitals often changes a share by 10 to 60% of itself, and typically moves a centre by 0.1 eV, or by 0.3 for an early metal's d and 0.7 for a metal's p."}, "notes": ["Our DFT code projects the states on free atoms' orbitals, made orthogonal by Löwdin's method, and our own script averages over energy, so counts and shares are approximate.", "A shell's centre is the mean energy of the middle 80% of its filled states, over all its element's atoms, and its marks are the means around their 10% and 90% points. Its count includes its share of the bonds, so a formally empty shell has one too.", "What a shell has below the lowest energy that is counted, as in the 2s bands of N, O and F, is left out, so its count can be short.", "Energies are from the valence-band top, and states are counted down to −12 eV, or −17 for Cs 5p. A shell may have gaps between its marks, so its centre is a mean and needn't be a level. Weight in a distant band can pull a mark far out, and the centre too.", "The shares of the highest filled and the lowest empty state are means over any states that are degenerate with them. Those within 0.3 eV can differ, since a flatter band nearby can outweigh that state.", "The empty d shell of Cs isn't projected on, so the other atoms' shares take in part of that weight.", "These states are calculated without spin–orbit coupling, which would split Au 5d, Br 4p and Cs 5p.", "The remaining notes are on the crystal's structure and ground state.", "In our tests on compounds of Rh, Ir, Pd, Pt or Au with oxygen or a halogen, the gap in r²SCAN+rVV10 was typically 30 to 50% narrower than HSE06's, which may itself be too wide."], "caution": "Some of these results are doubtful; see the notes after them.", "values": {"filled_shells": {"Cs 5p": {"electrons_per_atom": 6.0, "centre_eV": -7.5, "lower_mark_eV": -7.9, "upper_mark_eV": -7.2}, "Au 5d": {"electrons_per_atom": 9.9, "centre_eV": -1.35, "lower_mark_eV": -1.6, "upper_mark_eV": -1.2}, "Br 4p": {"electrons_per_atom": 5.8, "centre_eV": -1.39, "lower_mark_eV": -1.7, "upper_mark_eV": -1.1}, "F 2p": {"electrons_per_atom": 5.9, "centre_eV": -2.34, "lower_mark_eV": -2.4, "upper_mark_eV": -2.2}}, "shares_within_0.3_eV_of_the_valence_band_top_percent": {"Br 4p": 9, "Au 5d": 1, "the rest": 90}, "shares_within_0.3_eV_of_the_conduction_band_bottom_percent": {"Br 4p": 2, "the rest": 98}, "shares_of_the_highest_filled_state_percent": {"Br 4p": 7, "Au 5d": 1, "the rest": 93}, "shares_of_the_lowest_empty_state_percent": {"Br 4p": 1, "the rest": 99}}, "structure": {"cell": {"a": 20.77, "b": 4.768, "c": 9.607, "beta": 103.98}, "sites": [["Cs", "4i", 0.1712, 0, 0.1246], ["Cs", "4i", 0.1777, 0, 0.5627], ["Cs", "4i", 0.4751, 0, 0.7383], ["Au", "2a", 0, 0, 0], ["Br", "2c", 0, 0, 0.5], ["Br", "4i", 0.3432, 0, 0.1654], ["F", "4i", 0.3242, 0, 0.652]], "relaxed_in": "r²SCAN+rVV10", "starting_structure": "a calculated one from the Alexandria database"}, "ground_state": {"method": "r²SCAN+rVV10", "program": "our DFT code", "energy_above_hull_meV_per_atom": 89, "magnetic_order": "none"}, "notes_on_the_results": {"notes": ["The highest energy at which Cs 5p holds most of the states is −7.12 eV, and the next band begins 4.65 eV above that.", "The rest of the states lies in shells that aren't named, such as most elements' outer s, or in no orbital, as between the atoms. At the valence-band top and conduction-band bottom it is so large that the named shells are a poor description. Most metals' empty p shells aren't projected on, so their neighbours' counts and shares take in part of that weight."]}, "run_times": {"this_property": ["Our DFT code, r²SCAN+rVV10 single point with density of states (12 atoms, 108 k-points, 864-point k-mesh for the density of states): 92 s on 16 vCPUs (Intel Xeon)."]}}